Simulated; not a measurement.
{"film": "amorphous In–Ga–Zn oxide (In:Ga:Zn = 1:1:4)", "defect": "one added H", "method": "Plane-wave PAW DFT in VASP 6.6.1, with the potentials In_d, Ga_d_GW, Zn, O and H, at 450 eV, in a periodic amorphous cell of about 72 metal atoms, made self-consistent at the one k-point (¼, ¼, ¼). Each run begins with a rough one in PBEsol, which in a charged cell gives a BRMIX warning, as it starts from neutral atoms. Every run is a single point at a structure that r²SCAN relaxed in our DFT code, in a cell that a learned potential had quenched. A defect's structure is a minimum from a search about one site. It needn't be the lowest there, nor its charge the stable one. The cell has one defect for about 100 O, and a uniform background cancels any charge. Its O are matched to the perfect film's by the least movement, which also names any vacant site, and a distance from the defect is from the nearest of that site and its H. r²SCAN and LAK are meta-GGAs, and HSE06 is a screened hybrid. A shift is a core electron's binding energy, as XPS sees it, less its element's mean in the perfect cell. An initial-state shift has no hole, and is that of the depth of r²SCAN's 1s level, for the metals too. A shift with the hole comes from the cost in total energy of taking an electron from one atom's O 1s, In 3d, Ga 2p or Zn 2p shell and out of the cell, while the valence electrons relax, without spin, and the atoms and the other core electrons are held. That cost less the 1s level's depth is set against its mean over eight O, or two atoms of that metal, drawn at random from the perfect cell, and the difference is added to the initial-state shift. A defect's cell is aligned with the perfect one on the levels of the half of the atoms that lie furthest from the defect. The atoms described are any hydroxyl's O, the nearest metal to any H on metal and, where electrons are trapped, the nearby metal or pair of metals whose spheres gain most s electrons in r²SCAN. Beside an H, those must also match the metals that hold the electrons in our DFT code. If that leaves no O or no metal, the most changed one is added, which is that within 4 Å whose 1s level the defect moves most, up or down. In, Ga and Zn count as bonded to O within 2.65, 2.35 and 2.5 Å, and to H within 2.45, 2.2 and 2.25, and H to O within 1.3.", "film's_making": "The film is modelled by 6 cubic, periodic and stoichiometric cells of 156 atoms, with no surface and no hydrogen of their own. A learned potential cooled each from a melt, at 10 K/ps from 1,900 to 700 K, at no pressure. 2 more of this film's cells were dropped for beginning to crystallise. r²SCAN relaxed the cells to zero pressure, though a cube keeps a shear stress of about 1 GPa, and aged them: it put a vacancy (neutral, and +2) or a proton at each O, or a hydride beside each metal atom, relaxed, undid that and relaxed again, and kept any form that was over 0.04 eV lower with no O–O or metal–metal bond. A wider search can still find lower ones. A sputtered or ALD film isn't made so, and its structure may differ.", "known_errors": "An initial-state shift can have the wrong sign beside a defect: in our first 450 or so defects, r²SCAN's hole added 0.4 to 1.0 eV at a hydroxyl, and took 0.3 to 1.0 eV from a metal with trapped electrons, 0.2 ± 0.1 from a hydride's metal and 0.1 ± 0.2 from an O beside a vacancy. Beside a charged defect that was alone, with no free carriers, the shifts would be roughly 0.2 eV higher for each positive charge and lower for each negative one, which can be 100% of them, and that isn't added. The few drawn atoms leave the zero of the shifts with a hole unsure by about 0.04 eV, or 8% of a shift of 0.5 eV. In five defects' cells, a cutoff of 600 eV or four k-points moved r²SCAN's shifts by at most 0.01 eV, or 2% of their mean size. Between gases, such shifts were within about 5% of those of PySCF with all electrons, though each metal had only two or three gases. No larger cell was tried, and no second code has repeated a film.", "lab_check": "Against hydroxyls' measured O 1s shifts in eight crystalline hydroxides and oxyhydroxides, r²SCAN's were 14% (0.16 eV) off on average, mostly too small, which passes our bar of 25%. LAK's and HSE06's were 12% off. In amorphous InGaZnO₄, ZnGa₂O₄ and ZnAl₂O₄, seven separations of O 1s from a metal's line, less the same in that metal's own oxide, were 92% (0.23 eV) off in r²SCAN, which misses that bar, though the sources themselves scatter by 0.1 to 0.3 eV. The shifts of metal–metal bonds in GaSe and InSe had the right sign and were 33% too small, but are too few for a test. No shift at a vacancy or a hydride was checked.", "series": "XPS shifts: added H atoms in amorphous In–Ga–Zn oxide (In:Ga:Zn = 1:1:4)", "cell": {"name": "cell 6, site 102", "atoms_with_no_defect": "In12 Ga12 Zn48 O84", "side_Å": 12.51, "film's_density_g/cm³": 5.7}, "charge": "−1", "hydrogen_is": "H on metal", "atoms_within_4_Å_of_the_defect_or_described_below,_by_their_numbers_in_this_cell,_xyz_in_Å": "H 156: 0.00 0.00 0.00; Zn 24: 1.77 -0.36 -0.07; Ga 21: -0.33 1.28 1.29; Zn 71: -0.32 -1.60 -1.50; O 143: -0.24 -0.28 2.42; O 132: 1.70 1.39 1.26; Zn 39: -1.99 1.18 -1.07; O 114: -0.85 2.40 -0.12; O 92: 1.46 -0.86 -1.91; O 102: -2.07 -0.71 -1.40; Zn 67: -0.31 -2.15 1.67; O 78: 0.09 -2.90 -0.05; O 73: 2.07 -1.61 1.46; O 135: -2.43 1.04 1.72; In 5: 1.90 -0.04 2.88; Zn 60: -3.18 -1.41 0.04; O 87: -2.33 -1.92 1.78; O 123: 1.22 2.12 -2.60; Ga 22: 1.82 0.45 -3.11; Ga 12: -2.23 -0.43 2.92; O 125: -0.41 2.37 2.95; O 133: 3.83 -0.59 -0.32; In 11: -0.31 3.48 -1.82; O 80: -1.66 2.14 -2.92", "about_this_form": ["This form came from a search for H on metal, which usually isn't the lowest at this charge: in r²SCAN a hydroxyl beside a metal–metal bond is often lower."], "atoms": [{"line": "O 1s of atom 143", "is": "the most changed O within 4 Å", "neighbours_(and_how_many_O_each_metal_has)": "Ga at 1.93 Å (5 O), Zn at 2.02 Å (5 O), Ga at 2.05 Å (5 O), In at 2.20 Å (5 O)", "from_the_defect_Å": 2.44, "in_the_perfect_film": "Ga at 1.87 Å (5 O), Zn at 2.02 Å (4 O), Ga at 2.10 Å (5 O), In at 2.25 Å (5 O)", "moved_from_there_Å": 0.21, "initial-state_shift_in_r²SCAN_eV": -0.4, "of_which_the_change_from_the_perfect_film_eV": -0.27, "shift_with_the_hole_eV": {"r²SCAN": -0.46, "LAK": -0.5, "HSE06": -0.48}}, {"line": "Zn 2p of atom 24", "is": "the nearest metal to an H on metal", "neighbours": "O at 1.94, 2.00, 2.09 and 2.20 Å; H at 1.81 Å; nearest metal Zn at 2.82 Å", "from_the_defect_Å": 1.81, "in_the_perfect_film": "O at 1.86, 1.96, 2.02 and 2.12 Å; nearest metal Zn at 2.77 Å", "moved_from_there_Å": 0.23, "initial-state_shift_in_r²SCAN_eV": 0.36, "of_which_the_change_from_the_perfect_film_eV": -0.04, "shift_with_the_hole_eV": {"r²SCAN": 0.1, "LAK": 0.13, "HSE06": 0.07}}], "other_atoms_within_4_Å": {"columns": "the atom (and its neighbours), its distance from the defect in Å, its initial-state shift in r²SCAN, and the change in that from the perfect film, in eV", "rows": ["Ga 21 (5 O and 1 H, was 5 O) 1.85 0.16 -0.01", "Zn 71 (4 O and 1 H, was 4 O) 2.22 -0.01 0.14", "O 132 (InGa2Zn) 2.53 0.53 -0.07", "Zn 39 (4 O) 2.55 0.32 0.22", "O 114 (InGaZn) 2.55 -0.27 -0.15", "O 92 (GaZn2) 2.55 -0.25 -0.21", "O 102 (Zn4) 2.59 0.56 0.08", "Zn 67 (5 O, was 4 O) 2.74 -0.32 -0.07", "O 78 (Zn4) 2.91 -0.02 -0.07", "O 73 (InZn4, was InZn3) 3.00 -0.22 -0.08", "O 135 (Ga2Zn2) 3.15 -0.06 0.03", "In 5 (5 O) 3.45 0.17 -0.01", "Zn 60 (4 O) 3.48 0.13 0.10", "O 87 (GaZn3) 3.51 0.00 0.00", "O 123 (InGa2) 3.58 -0.12 -0.11", "Ga 22 (4 O) 3.63 -0.10 0.03", "Ga 12 (5 O) 3.70 0.06 -0.04", "O 125 (GaZn3) 3.81 0.13 -0.19", "O 133 (Zn4) 3.89 0.04 -0.03", "In 11 (6 O) 3.94 0.22 -0.01", "O 80 (In2Zn2) 3.98 0.42 0.15"]}, "initial-state_shifts_in_r²SCAN_of_the_cell's_84_O": {"mean_change_from_the_perfect_film_of_the_13_within_4_Å_eV": -0.07, "greatest_eV": {"here": 0.8, "at_the_same_sites_in_the_perfect_film": 0.64}, "number_over_+0.8_eV": {"here": 1, "at_the_same_sites_in_the_perfect_film": 0}}, "rough_addition_to_the_shifts_beside_the_defect_if_it_were_alone,_with_no_background_or_free_carriers,_as_a_point_charge_in_the_film's_calculated_static_permittivity_eV": -0.22, "mean_seconds_for_one_hole_on_16_vCPUs,_with_the_last_two_starting_from_r²SCAN's_orbitals": {"the start in PBEsol": 254, "r²SCAN": 358, "LAK": 448, "HSE06": 2543}, "run_times": ["r²SCAN ground state, with core levels and field gradients, in VASP, 2 runs (156 to 157 atoms): 568 to 728 s each on 16 vCPUs (AMD EPYC, Intel Xeon).", "single points with a core hole in r²SCAN, then LAK, then HSE06, in VASP, 2 runs (157 atoms): 3,171 to 4,039 s each on 16 vCPUs (AMD EPYC).", "LAK ground state, with core levels and field gradients, in VASP (157 atoms): 510 s on 16 vCPUs (Intel Xeon).", "HSE06 ground state, with core levels and field gradients, in VASP (157 atoms): 1,963 s on 16 vCPUs (AMD EPYC)."]}